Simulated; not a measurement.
{"formula": "Hf2Pd2Au", "space_group": "Cmcm", "property": "optical response and colour of a metal", "method": {"name": "r²SCAN", "program": "dft", "known_error": "In our tests on 21 metals, its reflectance near 633 nm missed the measured one by 4 percentage points in the median, but by 19 to 28 in copper, TiN and AuAl₂, and in an earlier test by 38 in VN."}, "notes": ["The spectrum is that of independent particles, without local fields or spin–orbit coupling. The free electrons' damping isn't calculated, but taken as 0.1 eV. The transitions between bands are smeared by 0.1 eV, and their lifetimes, which would smooth peaks and dips, are left out.", "A reflectance is a flat surface's at normal incidence, and the colour is that of its mirror reflection in daylight. They and ε are means over polarisations. The film is free-standing and has that mean ε, and the sunlight is AM1.5G. The sphere is far smaller than the wavelength, and a value for a range is a mean over photon energy. The dip is the lowest clear local minimum from 390 to 750 nm, and its place is only rough.", "r²SCAN puts the filled d bands of Au too high, so any transitions from them begin too low, in a true metal by some tenths of an eV.", "The lowest plasmon is taken as the first energy at which ε₁ rises through zero with an ε₂ under 2, or under 5 if that zero is sharp. The strongest peak of energy loss can lie far higher. Over 8 eV ε₁ often grazes zero, so the plasmon can be many eV wide, and another zero could have counted. Its energy hasn't been tested against measurement."], "structure": {"cell": {"a": 14.872, "b": 4.927, "c": 4.881}, "sites": [["Hf", "8g", 0.1132, 0.2372, 0.25], ["Pd", "8g", 0.1975, 0.7317, 0.25], ["Au", "4c", 0, 0.71, 0.25]], "relaxed_in": "r²SCAN", "starting_structure": "a calculated one, made by putting other elements into a structure from the Materials Project or the Crystallography Open Database and relaxing it with the learned potential PET-OMat"}, "values": {"unscreened_plasma_energy_of_free_electrons_eV": 3.49, "polarisation_of_plasmon_and_onset": "none, as they are those of the mean ε", "lowest_plasmon_eV": 12.09, "interband_onset_eV": null, "reflectance_percent": {"450 nm": 36, "550 nm": 39, "633 nm": 41, "650 nm": 40}, "permittivity_at_633_nm": {"ε1": 4.2, "ε2": 10}, "dip_in_reflectance": {"wavelength_nm": 450, "reflectance_percent": 36}, "interband_ε2": {"0.5 eV": 63, "0.75 eV": 49, "1 eV": 23, "1.25 eV": 15, "1.5 eV": 14, "2 eV": 10, "3 eV": 11, "5 eV": 12}, "colour_CIELAB": {"L*": 69, "a*": 0, "b*": 3, "C*": 3}, "sunlight_absorbed_by_an_opaque_piece_percent": 51, "daylight_through_a_10_nm_film_percent": 39, "width_of_hyperbolic_range_eV": 0.0, "absorption_of_a_small_sphere_in_water_um2_per_um3": {"400 to 700 nm": 14, "700 to 1350 nm": 8.5}, "mean_interband_ε2_from_800_to_2500_nm": 32}, "ground_state": {"method": "r²SCAN", "program": "dft", "energy_above_hull_meV_per_atom": 33, "magnetic_order": "none"}, "notes_on_the_results": {"notes": ["The mean ε₁ first rises through zero at 1.64 eV, but with an ε₂ of 12 that is too damped to count as a plasmon. The lowest zero that is sharp, or has little loss, is the plasmon at 12.09 eV.", "Up to 8 eV, the mean ε₂ of the transitions between bands has a local peak of 14 at 4.1 eV. It is already over 1 at 0.3 eV, the lowest energy that is looked at, so no onset is given. A clear window, in which it stays under 1 just above the plasmon, is looked for only where the plasmon lies under 5 eV.", "At 633 nm, by axis, ε is 11 + 6.4i along a, 0.58 + 13i along b and 1.1 + 12i along c. Depending on the polarisation, it reflects 33% along a, 45% along b and 44% along c, a contrast of 12 points.", "The absorption of a small sphere of it in water has no strong, clear peak between 0.5 and 5 eV, but rises to 36 μm² per μm³ by 5 eV. The sphere's plasmon needs ε₁ near −3.5 and a small ε₂.", "From 1.27 eV to 1.82 eV, ε₁ is negative for one polarisation and positive for another, and that is the widest of several such stretches. But to count as hyperbolic it has to be larger in size than ε₂ in both, and no such range is 0.05 eV wide. Within that stretch it comes nearest at 1.54 eV, where ε is 2.6 + 8.1i along a, −3.5 + 19i along b and −4.4 + 14i along c."]}, "run_times": {"this_property": ["r²SCAN single point with independent-particle optics (10 atoms, 324 k-points, 201 bands, k·p interpolation between the k-points): 3.0 min on 4 vCPUs (AMD EPYC)."]}}